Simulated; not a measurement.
{"formula": "Sc3InSn2", "space_group": "C2/c", "property": "Bader charges", "method": {"name": "r²SCAN, with Bader's analysis of the density", "program": "our DFT code", "known_error": "In our tests on over 100 crystals, our DFT code's and VASP's mean charges of an element differed by 0.01 e in the median, and by about 0.3 e at most, in perchlorates, where our DFT code's match a calculation with all the electrons."}, "notes": ["A Bader charge is not an oxidation state: in a salt it's usually smaller, and in an alloy it also counts how the atoms share the space.", "Our own script averages the atoms' charges, and gives any maximum of the density on a bond between two like atoms of a non-metal or metalloid to those atoms.", "Electrons between the atoms, as in an electride, count as an atom's unless the density has a maximum there.", "The values leave out spin–orbit coupling."], "values": {"mean_charges_e": {"Sc": 1.35, "In": -1.19, "Sn": -1.43}, "mean_basin_volumes_Å3": {"Sc": 13.3, "In": 30.9, "Sn": 33.0}}, "structure": {"cell": {"a": 15.679, "b": 5.975, "c": 5.972, "beta": 101.68}, "sites": [["Sc", "4e", 0, 0.1168, 0.25], ["Sc", "8f", 0.1691, 0.3791, 0.5835], ["In", "4e", 0, 0.6123, 0.25], ["Sn", "8f", 0.1638, 0.1191, 0.0693]], "relaxed_in": "r²SCAN", "starting_structure": "a calculated one from the Alexandria database"}, "ground_state": {"method": "r²SCAN", "program": "our DFT code", "energy_above_hull_meV_per_atom": 107, "magnetic_order": "none"}, "run_times": {"this_property": ["Our DFT code, r²SCAN single point with Bader charges (12 atoms, 336 k-points): 42 s on 16 vCPUs (Intel Xeon)."]}}